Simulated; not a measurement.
{"formula": "CsTcO4", "space_group": "Pnma", "property": "Bader charges", "method": {"name": "r²SCAN, with Bader's analysis of the density", "program": "our DFT code", "known_error": "In our tests on over 100 crystals, our DFT code's and VASP's mean charges of an element differed by 0.01 e in the median, and by about 0.3 e at most, in perchlorates, where our DFT code's match a calculation with all the electrons."}, "notes": ["A Bader charge is not an oxidation state: in a salt it's usually smaller, and in an alloy it also counts how the atoms share the space.", "Our own script averages the atoms' charges, and gives any maximum of the density on a bond between two like atoms of a non-metal or metalloid to those atoms.", "The remaining notes are on the crystal's structure and ground state.", "The gap in r²SCAN is typically 20 to 30% too narrow, by our tests."], "values": {"mean_charges_e": {"Cs": 0.93, "Tc": 2.59, "O": -0.88}, "mean_basin_volumes_Å3": {"Cs": 35.1, "Tc": 11.3, "O": 18.8}}, "structure": {"cell": {"a": 5.681, "b": 5.984, "c": 14.335}, "sites": [["Cs", "4c", 0.0286, 0.25, 0.1276], ["Tc", "4c", 0.4523, 0.25, 0.8812], ["O", "4c", 0.1289, 0.25, 0.522], ["O", "4c", 0.1616, 0.25, 0.9145], ["O", "8d", 0.0079, 0.0159, 0.684]], "relaxed_in": "r²SCAN", "starting_structure": "a calculated one from the Materials Project"}, "ground_state": {"method": "r²SCAN", "program": "our DFT code", "energy_above_hull_meV_per_atom": 0, "magnetic_order": "none"}, "run_times": {"this_property": ["Our DFT code, r²SCAN single point with Bader charges (24 atoms, 80 k-points): 15 s on 16 vCPUs (AMD EPYC)."]}}